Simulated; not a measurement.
{"series": "Fluorite oxides with 2 Al on cation sites and 1 anion vacancy, in a cell of 32 formula units, as a (111) film at +1% strain", "what_changes": "the host", "about": "These values are gathered from the members' own records, and the series may have further members that aren't given here. A pair of members is compared in the methods that have both. The methods disagree on it if two put it in opposite orders, each by more than any stated margin, and it's otherwise too close to tell if one is within that margin. Signs are counted likewise. A percentage is null where the mean size is within the margin. Agreement between methods doesn't show that they're right.", "quantities": [{"quantity": "the monoclinic (P2₁/c) phase's energy over that of the polar phase in the film's named orientation, in meV per formula unit"}, {"quantity": "the tetragonal (P4₂/nmc) phase's energy over that of the polar phase in the film's named orientation, in meV per formula unit"}, {"quantity": "the best-oriented polar phase's energy over that of the polar phase in the film's named orientation, in meV per formula unit"}, {"quantity": "the polar phase's gap, in eV", "methods_and_checks": ["DFT, from structures that the learned potential PET-MAD proposed. Each semilocal functional has its own relaxations, and any other method is a single point on those of r²SCAN+rVV10. A film is a bulk cell, strained from its own composition's stress-free polar phase. The gap counts a defect's level. The nearest checks against measurements follow. The HSE06 gap, against a film of Hf0.5Zr0.5O2: 6% too high on 1 value (mark 10%). This met our marks."], "members": [{"member": "Hf0.5Zr0.5O2", "r²SCAN+rVV10": 3.98, "r²SCAN": 4.01, "PBEsol": 3.54, "LDA": 3.54, "HSE06": 5.1}, {"member": "HfO2", "r²SCAN+rVV10": 4.19, "r²SCAN": 4.24, "PBEsol": 3.73, "LDA": 3.71, "HSE06": 5.33}, {"member": "ZrO2", "r²SCAN+rVV10": 3.99, "r²SCAN": 4.02, "PBEsol": 3.54, "LDA": 3.55, "HSE06": 5.1}], "agreement": {"margin": 0.03, "all methods": {"on_each_member's_sign": {"agree": 3, "disagree": 0}, "on_each_pair's_order": {"agree": 2, "disagree": 0, "too_close_to_tell": 1}}, "r²SCAN against r²SCAN+rVV10": {"on_each_member's_sign": {"agree": 3, "disagree": 0}, "on_each_pair's_order": {"agree": 2, "disagree": 0, "too_close_to_tell": 1}, "mean_difference": 0.0367, "mean_absolute_difference_as_percent_of_the_mean_size": 0.9, "mean_absolute_difference_in_changes_between_members_as_percent_of_their_mean_size": 9.5}, "PBEsol against r²SCAN+rVV10": {"on_each_member's_sign": {"agree": 3, "disagree": 0}, "on_each_pair's_order": {"agree": 2, "disagree": 0, "too_close_to_tell": 1}, "mean_difference": -0.45, "mean_absolute_difference_as_percent_of_the_mean_size": 11.1, "mean_absolute_difference_in_changes_between_members_as_percent_of_their_mean_size": 9.5}, "LDA against r²SCAN+rVV10": {"on_each_member's_sign": {"agree": 3, "disagree": 0}, "on_each_pair's_order": {"agree": 2, "disagree": 0, "too_close_to_tell": 1}, "mean_difference": -0.453, "mean_absolute_difference_as_percent_of_the_mean_size": 11.2, "mean_absolute_difference_in_changes_between_members_as_percent_of_their_mean_size": 19.0}, "HSE06 against r²SCAN+rVV10": {"on_each_member's_sign": {"agree": 3, "disagree": 0}, "on_each_pair's_order": {"agree": 2, "disagree": 0, "too_close_to_tell": 1}, "mean_difference": 1.12, "mean_absolute_difference_as_percent_of_the_mean_size": 27.7, "mean_absolute_difference_in_changes_between_members_as_percent_of_their_mean_size": 14.3}}}, {"quantity": "the barrier to uniform reversal by the tetragonal structure, in meV per formula unit"}, {"quantity": "the barrier to uniform reversal across the cation planes, in meV per formula unit"}, {"quantity": "the barrier on the lowest free path found, in meV per formula unit"}, {"quantity": "the polarisation that reverses by the tetragonal structure, in μC/cm²", "methods_and_checks": ["DFT, from structures that the learned potential PET-MAD proposed. Each semilocal functional has its own relaxations, and any other method is a single point on those of r²SCAN+rVV10. A film is a bulk cell, strained from its own composition's stress-free polar phase. The nearest checks against measurements follow, for r²SCAN+rVV10. The polarisation by the tetragonal route, against spontaneous ones inferred from Y-doped HfO2 films: 12% off on 3 values (mark 20%). This met our marks. That polarisation, against √3 times the remanent one of (111) HfO2 films with Ce, Y or Zr: 2.1 times as large on 5 values (mark 20%); the changes are 46% off; 2 of 2 go the right way. This missed our marks. A remanent value counts only the part of a film that is polar and switches."], "members": [{"member": "Hf0.5Zr0.5O2", "r²SCAN+rVV10": 40.8, "r²SCAN": 38.1, "LDA": 45.2}, {"member": "HfO2", "r²SCAN+rVV10": 42.1, "r²SCAN": 39.2, "PBEsol": 43.2, "LDA": 46.6}, {"member": "ZrO2", "note": "No value, as the reversed state relaxed to a structure nearer to the tetragonal phase."}]}, {"quantity": "the polarisation that reverses across the cation planes, in μC/cm²", "methods_and_checks": ["DFT, from structures that the learned potential PET-MAD proposed. Each semilocal functional has its own relaxations, and any other method is a single point on those of r²SCAN+rVV10. A film is a bulk cell, strained from its own composition's stress-free polar phase. The nearest checks against measurements follow, for r²SCAN+rVV10. The polarisation by the tetragonal route, against spontaneous ones inferred from Y-doped HfO2 films: 12% off on 3 values (mark 20%). This met our marks. That polarisation, against √3 times the remanent one of (111) HfO2 films with Ce, Y or Zr: 2.1 times as large on 5 values (mark 20%); the changes are 46% off; 2 of 2 go the right way. This missed our marks. A remanent value counts only the part of a film that is polar and switches."], "members": [{"member": "Hf0.5Zr0.5O2", "r²SCAN+rVV10": 74.5, "r²SCAN": 76.3, "PBEsol": 73.1, "LDA": 72.4}, {"member": "HfO2", "r²SCAN+rVV10": 74.1, "r²SCAN": 75.9, "PBEsol": 73.1, "LDA": 72.0}, {"member": "ZrO2", "r²SCAN+rVV10": 75.2, "r²SCAN": 76.8, "PBEsol": 73.7, "LDA": 73.4}], "agreement": {"margin": 0.3, "all methods": {"on_each_member's_sign": {"agree": 3, "disagree": 0}, "on_each_pair's_order": {"agree": 2, "disagree": 0, "too_close_to_tell": 1}}, "r²SCAN against r²SCAN+rVV10": {"on_each_member's_sign": {"agree": 3, "disagree": 0}, "on_each_pair's_order": {"agree": 3, "disagree": 0}, "mean_difference": 1.73, "mean_absolute_difference_as_percent_of_the_mean_size": 2.3, "mean_absolute_difference_in_changes_between_members_as_percent_of_their_mean_size": 18.2}, "PBEsol against r²SCAN+rVV10": {"on_each_member's_sign": {"agree": 3, "disagree": 0}, "on_each_pair's_order": {"agree": 2, "disagree": 0, "too_close_to_tell": 1}, "mean_difference": -1.3, "mean_absolute_difference_as_percent_of_the_mean_size": 1.7, "mean_absolute_difference_in_changes_between_members_as_percent_of_their_mean_size": 45.5}, "LDA against r²SCAN+rVV10": {"on_each_member's_sign": {"agree": 3, "disagree": 0}, "on_each_pair's_order": {"agree": 3, "disagree": 0}, "mean_difference": -2.0, "mean_absolute_difference_as_percent_of_the_mean_size": 2.7, "mean_absolute_difference_in_changes_between_members_as_percent_of_their_mean_size": 27.3}}}]}